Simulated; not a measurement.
{"what": "The passage of one Ca atom through monolayer 1H-WSe₂ with two neighbouring empty Se columns.", "series": ["Metals through monolayer 1H-WSe₂ with two neighbouring empty Se columns (the metal changes)", "Ca through openings in monolayer 1H-WSe₂ (the opening changes)"], "method": "Plane-wave PAW DFT in our DFT code, with a smooth cutoff about 450 eV, Gaussian smearing of 0.01 eV, a dipole correction and a search for lower electronic states at each minimum and top. Structures, and every value that names no other method, are from r²SCAN+rVV10 on Γ alone, at its own lattice constant. The values of HSE06+rVV10, rev-vdW-DF2, RPBE are single points at those structures, and not their own minima or saddles. HSE06's rVV10 has our DFT code's own fitted damping. RPBE has no dispersion. Each value under energies includes the change that r²SCAN+rVV10 gave on a Γ-centred 3×3 k-mesh. The periodic cell is neutral, with one guest, and the sheet free-standing, with no substrate, metal film or field. Energies are static, with no zero-point or thermal terms, and with collinear spin and no spin–orbit coupling.", "search": "The learned potential PET-MAD-S 1.6 proposed the structures: it dropped the atom on up to ten spots of each face (or of one, where they're alike) and put it at 16 random places in the sheet, all within 3.1 Å of the defect's middle, and relaxed 14 ways through, of which 1 had its minima relaxed in DFT. The minima and tops given here were then relaxed in r²SCAN+rVV10, with every atom free and the cell fixed, the tops by a climbing elastic band. The atom was also dropped into the widest channel in r²SCAN+rVV10 itself. The path is the lowest over all those hops, which may be joined through copies by symmetry. Hops that looked far lower than the highest weren't climbed. No path was tried on which the atom stays behind in place of one of the sheet's, so a lower route may exist. The landings and the path were chosen on the coarser k-mesh. In choosing the deepest minimum, one more within 0.15 eV of the lowest was also compared on the finer one.", "lab_check": "The barriers are unchecked, as we found no measured one for a metal's passage through a known opening. Against related measurements, mostly on supported sheets or bulk crystals, r²SCAN+rVV10 missed two of our marks. Taking a top under the free atom's energy plus 0.3 eV as passable, it gave 4 of 5 reported outcomes (3 of them inferred with DFT's help), but not the only one that was blocked, Au at bilayer silica. For K on graphene it gave a binding 46% (0.46 eV) stronger, and a height just over 7% lower, than those on graphite, against marks of 25% and 7%. It met our marks on 6 bond lengths in graphene's holes (1.2% off on average; 4 are EXAFS fits of N-doped carbon powders) and on adatoms' sites and magnetism (5 of 6 right, but not Co's site).", "known_errors": "The search can miss a lower path or minimum. A second one, with other random starts and twice the effort, moved 5 of 58 random cases' barriers by over 0.1 eV: one down by 0.4 eV (53%), and four up by 8 to 14%. Another learned potential led DFT to a barrier over 0.1 eV lower in 2 of 27 (by 4 to 5%), and to such a deeper minimum in 1 of 28 (by 7% of its binding). Cells about twice as large moved 10 barriers by 0.05 eV on average (1.5% of their mean, but 45% of the smallest), and their binding energies by up to 7%, though the cases that depend most on the k-mesh weren't among them. In 4 cases VASP, on the same structures, differed by up to 0.02 eV in the barrier (at most 8%) and up to 0.13 eV in the binding energy (29% of that one).", "definitions": "A minimum counts if the guest has pulled none of the sheet's atoms from its place and lies within 3.9 Å of the defect's axis, or else only where no other was found. A landing is the lowest such one that an atom dropped from that side relaxed into, which can lie within the sheet, or at which the proposed paths stopped at over 2.2 Å from the middle on that side, if the way from there has the same top. A barrier is the path's top over that landing, so it leaves out the energy to get away again afterwards. The binding energy is the free atom's and the empty sheet's, less that of the deepest minimum that counts, which needn't lie on the path. A height is over the sheet's middle plane, as that lies about the atom. The solid metal is fcc Ca.", "doubts": ["Some of these results are doubtful; see the notes after them."], "empty_sheet": {"cell": "W27Se50", "unstrained_lattice_constant_A": 3.299, "faces_are_alike": true, "widest_straight_channel_radius_to_the_nuclei_A": 1.65, "cell_moment_muB": {"r²SCAN+rVV10": 0.0, "HSE06+rVV10": 0.0, "rev-vdW-DF2": 0.0, "RPBE": 0.0}, "highest_filled_and_lowest_empty_level_from_the_upper_vacuum_eV": {"r²SCAN+rVV10": [-5.37, -4.51], "HSE06+rVV10": [-5.61, -4.37]}, "about": "This is the lowest form that was found from starts near the plain cut. One whose atoms have hopped to other sites could be lower.", "largest_move_as_the_opening_relaxed_A": 0.38}, "free_atom_moment_muB": {"r²SCAN+rVV10": 0.0, "HSE06+rVV10": 0.0, "rev-vdW-DF2": 0.0, "RPBE": 0.0}, "outcome": "The highest hop stays outside the sheet, on one face, so the crossing itself is easier than the barrier. In r²SCAN+rVV10 the cell's moment is 0 μB at the upper landing and 2 at the top, so the barrier assumes that the spin changes freely on the way. In r²SCAN+rVV10 the opening holds the atom 3.0 eV more tightly than the perfect sheet does, so getting away costs more than passing.", "energies": {"barrier_from_above_eV": {"r²SCAN+rVV10": 1.86, "HSE06+rVV10": 1.87, "rev-vdW-DF2": 2.12, "RPBE": 2.01}, "binding_energy_eV": {"r²SCAN+rVV10": 3.92, "HSE06+rVV10": 3.84, "rev-vdW-DF2": 3.33, "RPBE": 2.74}, "top_over_the_free_atom_eV": {"r²SCAN+rVV10": -2.05, "HSE06+rVV10": -1.96, "rev-vdW-DF2": -1.22, "RPBE": -0.73}, "deepest_minimum_over_the_solid_metal_eV": {"r²SCAN+rVV10": -1.68}, "top_over_the_solid_metal_eV": {"r²SCAN+rVV10": 0.18}, "deepest_minimum_over_an_adatom_on_the_perfect_sheet_eV": {"r²SCAN+rVV10": -2.95, "HSE06+rVV10": -3.09, "rev-vdW-DF2": -2.69, "RPBE": -2.68}, "top_over_an_adatom_on_the_perfect_sheet_eV": {"r²SCAN+rVV10": -1.08, "HSE06+rVV10": -1.22, "rev-vdW-DF2": -0.57, "RPBE": -0.67}}, "agreement": {"barrier_from_above": "The 4 functionals span 0.26 eV (14% of r²SCAN+rVV10's value), and agree on the sign.", "binding_energy": "The 4 functionals span 1.18 eV (30% of r²SCAN+rVV10's value), and agree on the sign.", "top_over_the_free_atom": "The 4 functionals span 1.32 eV (64% of r²SCAN+rVV10's value), and agree on the sign."}, "rates": {"about": "log₁₀ of the passages a second of an atom at the upper landing, by Arrhenius's law with an assumed, and not calculated, attempt frequency of 10¹³ per second. It leaves out getting away on the far side, and the atom's leaving by easier ways.", "at_100_C": {"r²SCAN+rVV10": -12.1, "HSE06+rVV10": -12.3, "rev-vdW-DF2": -15.6, "RPBE": -14.1, "spread_in_decades": 3.5}, "at_400_C": {"r²SCAN+rVV10": -0.9, "HSE06+rVV10": -1.0, "rev-vdW-DF2": -2.9, "RPBE": -2.0, "spread_in_decades": 1.9}}, "landing_from_above": {"height_A": 2.52, "nearest_neighbours_A": {"Se": [2.9, 3.03], "W": [3.03, 3.2, 3.21]}, "guest_hirshfeld_moment_muB": 0.0, "guest_bader_charge_e": 1.45, "largest_move_of_a_sheet_atom_A": 0.42, "cell_moment_muB": {"r²SCAN+rVV10": 0.0, "HSE06+rVV10": 0.0, "rev-vdW-DF2": 0.0, "RPBE": 0.0}, "highest_filled_and_lowest_empty_level_from_the_upper_vacuum_eV": {"r²SCAN+rVV10": [-4.68, -3.9], "HSE06+rVV10": [-4.96, -3.75]}}, "top_of_the_path": {"height_A": 3.35, "nearest_neighbours_A": {"Se": [2.63, 2.64], "W": [3.35]}, "guest_hirshfeld_moment_muB": 0.05, "guest_bader_charge_e": 1.49, "sheet_bonds_opened": ["W–W from 2.80 to 3.35 Å", "Se–W from 2.67 to 4.51 Å", "Se–W from 2.67 to 4.31 Å"], "sheet_bonds_made": ["Se–W from 3.69 to 2.53 Å", "Se–W from 3.69 to 2.56 Å"], "largest_move_of_a_sheet_atom_A": 1.68, "cell_moment_muB": {"r²SCAN+rVV10": 2.0, "HSE06+rVV10": 0.0, "rev-vdW-DF2": 2.0, "RPBE": 2.0}, "highest_filled_and_lowest_empty_level_from_the_upper_vacuum_eV": {"r²SCAN+rVV10": [-3.83, -3.52], "HSE06+rVV10": [-4.12, -3.42]}, "energy_of_bending_the_sheet_alone_eV": 0.56}, "path": {"about": "From above to below, in r²SCAN+rVV10, without the finer mesh. Energies count from the landing from above, and the images' include the smearing's entropy.", "steps": [{"minimum_eV": 0.0, "height_A": 2.52, "nearest_neighbours_A": {"Se": [2.9, 3.03], "W": [3.03, 3.2, 3.21]}}, {"hop": "not climbed, as it looked far lower than the highest"}, {"minimum_eV": 0.31, "height_A": 2.64, "nearest_neighbours_A": {"Se": [2.75, 2.81, 2.92], "W": [3.1, 3.28, 3.48]}}, {"hop": "climbed", "top_eV": 1.84, "images_height_A": [2.64, 2.77, 2.88, 3.19, 3.35, 3.16, 2.82, 2.43, 2.29], "images_eV": [0.31, 0.55, 0.6, 1.31, 1.84, 1.52, 0.83, 0.21, 0.32], "images_cell_moment_muB": [0.0, 0.0, 0.0, 0.0, 0.0, 0.0, 0.0, 2.0, 0.0], "its_dips_relaxed": [{"minimum_eV": 0.13, "height_A": 2.29, "nearest_neighbours_A": {"Se": [2.78, 2.94, 2.98, 3.15], "W": [2.93]}}]}, {"minimum_eV": 0.13, "height_A": 2.29, "nearest_neighbours_A": {"Se": [2.78, 2.93, 2.99, 3.15], "W": [2.93]}}, {"hop": "climbed", "top_eV": 0.94, "images_height_A": [2.29, 1.93, 1.75, 1.47, 0.51, -0.64, -1.75, -1.87, -2.29], "images_eV": [0.13, 0.87, 0.82, 0.75, 0.94, 0.94, 0.75, 0.77, 0.13], "images_cell_moment_muB": [2.0, 2.0, 2.0, 2.0, 2.0, 2.0, 2.0, 2.0, 2.0], "its_dips_relaxed": [{"minimum_eV": 0.73, "height_A": 1.71, "nearest_neighbours_A": {"Se": [2.84, 2.93, 2.94], "W": [3.09, 3.38, 3.42]}}]}, {"minimum_eV": 0.13, "height_A": -2.29, "nearest_neighbours_A": {"Se": [2.78, 2.93, 2.99, 3.15], "W": [2.93]}}, {"hop": "a copy of another by symmetry", "top_eV": 1.84, "images_height_A": [-2.29, -2.43, -2.82, -3.16, -3.35, -3.19, -2.88, -2.77, -2.64], "images_eV": [0.32, 0.21, 0.83, 1.52, 1.84, 1.31, 0.6, 0.55, 0.31], "images_cell_moment_muB": [0.0, 2.0, 0.0, 0.0, 0.0, 0.0, 0.0, 0.0, 0.0], "its_dips_relaxed": [{"minimum_eV": 0.13, "height_A": -2.29, "nearest_neighbours_A": {"Se": [2.78, 2.94, 2.98, 3.15], "W": [2.93]}}]}, {"minimum_eV": 0.31, "height_A": -2.64, "nearest_neighbours_A": {"Se": [2.75, 2.81, 2.92], "W": [3.1, 3.28, 3.48]}}, {"hop": "not climbed, as it looked far lower than the highest"}, {"minimum_eV": 0.0, "height_A": -2.52, "nearest_neighbours_A": {"Se": [2.9, 3.03], "W": [3.03, 3.2, 3.21]}}], "crosses_this_far_from_the_axis_A": 3.5}, "structures": {"about": "Cartesian positions in Å, from r²SCAN+rVV10, of the guest and of 24 of the sheet's atoms about its way.", "cell": [[14.846, 8.572, 0.0], [-14.846, 8.572, 0.0], [0.0, 0.0, 17.0]], "empty": ["W 4.07 -3.30 0.00", "W 2.13 -0.62 0.00", "Se 3.93 -1.40 1.64", "Se 3.93 -1.40 -1.64", "W 5.68 -0.47 0.00", "W -0.66 -0.38 0.00", "W -2.23 2.23 0.00", "W 0.53 2.15 0.00", "Se 2.18 1.26 1.67", "Se 2.18 1.26 -1.67", "Se 0.76 4.10 1.64", "Se 0.76 4.10 -1.64", "W 3.99 2.30 0.00", "Se 5.69 1.42 1.65", "Se 5.69 1.42 -1.65", "W -2.34 -3.18 0.00", "Se -0.73 -4.14 1.66", "Se -0.73 -4.14 -1.66", "W 0.82 -3.04 0.00", "Se 2.39 -4.18 1.64", "Se 2.39 -4.18 -1.64", "W -3.93 -0.43 0.00", "Se -2.17 -1.25 1.72", "Se -2.17 -1.25 -1.72"], "landing_from_above": ["Ca 0.56 -1.19 2.50", "W 4.13 -3.34 -0.01", "W 2.23 -0.78 0.01", "Se 4.00 -1.47 1.67", "Se 3.99 -1.44 -1.66", "W 5.70 -0.49 0.01", "W -0.82 -0.02 -0.13", "W -2.30 2.25 -0.02", "W 0.53 2.21 0.05", "Se 2.20 1.23 1.70", "Se 2.13 1.22 -1.62", "Se 0.75 4.16 1.70", "Se 0.76 4.12 -1.61", "W 3.97 2.28 0.03", "Se 5.70 1.41 1.66", "Se 5.67 1.42 -1.63", "W -2.36 -3.17 -0.03", "Se -0.70 -4.08 1.63", "Se -0.71 -4.13 -1.66", "W 0.99 -3.11 -0.04", "Se 2.47 -4.24 1.65", "Se 2.48 -4.25 -1.69", "W -4.01 -0.44 -0.03", "Se -2.20 -1.18 1.62", "Se -2.28 -1.25 -1.73"], "top_of_the_path": ["Ca 2.42 -0.32 3.41", "W 4.14 -3.30 0.03", "W 2.17 -0.90 0.12", "Se 4.12 -1.41 1.70", "Se 3.95 -1.34 -1.61", "W 5.72 -0.37 0.00", "W -0.49 -0.92 0.02", "W -2.29 2.60 -0.03", "W 0.13 2.37 -0.04", "Se 0.64 0.60 1.71", "Se 0.88 0.51 -1.61", "Se 0.80 4.12 1.64", "Se 0.80 4.12 -1.68", "W 4.33 2.53 0.00", "Se 5.79 1.47 1.72", "Se 5.80 1.45 -1.72", "W -2.37 -3.28 0.01", "Se -0.74 -4.22 1.70", "Se -0.71 -4.21 -1.66", "W 0.87 -3.20 0.05", "Se 2.49 -4.23 1.71", "Se 2.48 -4.21 -1.64", "W -3.94 -0.43 -0.01", "Se -2.30 -1.37 1.69", "Se -2.25 -1.37 -1.70"]}, "notes_on_the_results": {"doubts": ["One end of the highest band was in another electronic state than its minimum, and 0.19 eV from it."]}, "run_times": ["relaxation with r²SCAN+rVV10 in our DFT code (3 atoms): 8 s on 8 vCPUs (AMD EPYC).", "starting structures, relaxed by the learned potential PET-MAD-S 1.6 (77 atoms): 65 s on 4 vCPUs (AMD EPYC).", "r²SCAN+rVV10 relaxations in our DFT code, with searches for lower electronic states, 27 runs (77 to 78 atoms): 145 to 1,237 s each on 16 vCPUs (AMD EPYC, AMD EPYC 9755, Intel Xeon).", "a search for resting places and paths, by the learned potential PET-MAD-S 1.6 (78 atoms): 1,078 s on 8 vCPUs (Intel Xeon).", "r²SCAN+rVV10 climbing elastic band in our DFT code, with a search for lower electronic states at its top, 2 runs (78 atoms): 1,676 to 4,237 s each on 16 vCPUs (AMD EPYC, AMD EPYC 9755).", "single points in our DFT code, with searches for lower electronic states, by r²SCAN+rVV10, rev-vdW-DF2, RPBE, 5 runs (1 to 78 atoms): 50 to 2,005 s each on 16 vCPUs (AMD EPYC, AMD EPYC 9755, Intel Xeon 6975P-C, Intel Xeon Platinum 8488C).", "HSE06+rVV10 single point in our DFT code, started from r²SCAN+rVV10's, with searches for lower electronic states, 3 runs (1 to 78 atoms): 21 to 73 s each on one H100.", "single points in our DFT code, with searches for lower electronic states, by r²SCAN+rVV10 (77 atoms): 538 s on 16 vCPUs (AMD EPYC 9755).", "HSE06+rVV10 single point in our DFT code, started from r²SCAN+rVV10's, with searches for lower electronic states (77 atoms): 48 s on one H200.", "r²SCAN+rVV10 relaxation of the solid metal in our DFT code (1 atoms): 23 s on 8 vCPUs (AMD EPYC)."]}